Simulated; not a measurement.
{"what": "the O 1s and Ge 2p XPS lines at a defect", "defect": "a dangling bond on O, backed by one Ge", "place": "4.3 Å into the amorphous GeO₂ from interface 2, Ge(001) under GeO₂", "stack": "GeO₂ on Ge(001) (model 2)", "series": ["XPS lines: the dangling bonds of one stack, in a stack of GeO₂ on Ge(001) (model 2)"], "model": "The clean cell has 192 atoms and is 11.4 × 11.4 Å in the plane. It repeats 18 Å of Ge and 10 Å of amorphous GeO₂, with no vacuum. In the plane the Ge has r²SCAN's lattice constant (a = 5.677 Å). The film is one small, fully bonded network of about 3.7 g/cm³, which stands in for the glass. The channel's atoms with one, two and three bonds to O number 3, 6 and 1 at interface 1, and 3, 3 and 4 at interface 2. The cell is one of 48 networks that were annealed by switching bonds under a model of springs, with four H atoms on chosen sorts of site. The learned potential PET-MAD relaxed the lowest, and r²SCAN chose among eight for a low energy, a clean gap, a small field in the channel and a usual density. The cell was aged until 47 anneals and pushes with PET-MAD proposed nothing that r²SCAN put 0.01 eV lower. r²SCAN then relaxed its atoms and its period. A real interface has many local structures, and this is only one.", "method": "XPS binding energies by ΔSCF in VASP 6.6.1, with plane waves to 420 eV and PAW potentials, in the screened hybrid HSE06, the meta-GGA r²SCAN and the GGA PBEsol, each self-consistent. A binding energy is the total energy with one core electron taken from one atom, less the ground state's, with the atoms held. The valence electrons relax about the hole. The hole is spherical and has no spin, and the other core electrons are frozen, so there are no multiplets, spin–orbit splittings, satellites or widths. The structures were relaxed beforehand in our DFT code's HSE06. The runs have the one k-point (¼, ¼, ¼). The electron leaves the cell, and the hole's periodic images are removed by this study's own solution of Komsa and Pasquarello's model, with the layers' calculated optical permittivities. That leaves a lone hole at its nearest interface, with the thick layer on each side going on for ever, and with any layer of under 8.5 Å between them as it is. No layer has free carriers. The defect has the lowest form that a search found near its site, from starts that were built by rule or proposed by learned potentials. It's named as it was built, and its bonds show what it became. Only a few of the added and near atoms have a hole. Most near ones were picked for a bond to an added atom or for the largest change of their potential in our DFT code, so they aren't typical. Each charge has the spin that a search for lower electronic states found in our DFT code, and keeps it with the hole. Of the charges that stayed at the defect, those given are up to three that HSE06 has lowest as the Fermi level crosses the gap of Ge, with the one at its top, and the neutral one of a bare O vacancy. None under −4 was tried, and those over +4 only for some impurities and added protons. The defect's own images are removed by that model too, with static permittivities, and its cell is lined up with the clean stack at the far atoms. The PAW files are Ge_d_GW, H and O. VASP's warning from BRMIX comes once, as a charged cell's run starts from neutral atoms' densities, and is harmless there. Where mixing didn't settle, a run went on by direct minimisation, and any error from FEXCP is that first try's.", "known_errors": "Against measurements, this study's HSE06 values (r²SCAN's at metals) were off on average by 0.32 eV (28.4%) in 55 shifts of atoms at interfaces or defects (with the right sign in 50 of the 51 of 0.3 eV or more), 0.33 eV (12.1%) in 16 shifts between layers (with the right sign in 16 of the 16 of 0.3 eV or more) and 0.42 eV (42% of a typical shift of 1 eV) in 38 lines counted from another element's or from a metal's Fermi level. Our marks are 25% with nine right signs in ten for each of the first two groups, and 0.5 eV for the third. By those, the first misses. Without GeO₂'s values, whose miss led us to change Ge's PAW file, the first group was 0.29 eV (26.6%) off, and the first misses. 49 more measured values have no calculated one. A measured peak's assignment to a bonding is itself often inferred, and some were measured on another shell, as Ga's and Ge's 3d. Of the shifts in the first two groups, O's 12 were 0.50 eV (32.1%) off; Ge's 5 were 0.70 eV (39%) off, too small. As a test of the frozen core, HSE06's shifts between gas molecules were set against all-electron ΔSCF in PySCF: O 1s was, on average over 15 shifts, 0.02 eV (1%) off; Ge 2p was, on average over 4 shifts, 0.04 eV (1%) too large. In r²SCAN, a cell of twice the area moved six shifts in three clean stacks by up to 0.04 eV (4% of a shift of 1 eV), and a 4 × 4 mesh of k-points by up to 0.01. A shift between two layers includes this model's interface dipole. Its error can only be judged from the band offsets, which have the functional's own error too. In our DFT code's HSE06 its barrier for holes from Ge into amorphous GeO₂, as a mean over its interfaces, is 0.71 eV (18%) under the median of 3 laboratories' measurements, which span 0.9 eV. Over this study's defects the size checks average 0.02, 0.03 and 0.07 eV at charges 0, ±1 and ±2 (about 9, 3 and 6% of the initial-state changes), though far-reaching forms have none. At ±3 and ±4, where few have one, the correction for the defect's images averages 0.4 eV (25%). No higher charge has one, so those are the least sure. ", "conventions": "A shift is positive where the binding energy is higher, and counts from a layer's mean line in the clean stack: O 1s from that of the amorphous GeO₂ and Ge 2p from that of the Ge. A mean line is that of the layer's regular inner atoms, with their mean initial state and the mean screening of up to three of them. A shift's initial-state part is that of the core's Kohn–Sham level in the ground state, and its final-state part is the rest, which comes from how the hole is screened. Each binding energy is calculated as a difference from the same line in a gas, and put on an absolute scale by the measured O 1s at 539.9 eV in H₂O (as given in Huang, J. Chem. Theory Comput., 20, 7990, 2024). A shift uses no measured value. The valence edge of Ge is its bulk's, at the layer's middle in the clean stack, in each functional's own bands, and a crystal's includes spin–orbit coupling. Its distance from this cell's last filled level is our DFT code's, with r²SCAN's for PBEsol. A measurement from the Fermi level is higher by that level's height over the edge. An IAO charge is an atom's charge in our DFT code's intrinsic atomic orbitals, in HSE06, without the hole. Atoms keep their numbers in the clean stack. A depth counts from the plane that divides two layers, which an interface's own atoms can lie on either side of. Both interfaces are Ge(001) under GeO₂. Added atoms follow the last. A change is an atom's binding energy with the defect, less its own in the clean stack. Places in Å count from the defect's centre, with z across the layers. A size check is what a cell of twice the area, relaxed again, would add to a line's initial-state part, going by the potential at that atom in our DFT code's HSE06. The values don't include it.", "mean_lines_of_the_clean_stack": [{"line": "Ge 2p", "layer": "Ge", "inner_atoms": 67, "of_which_a_hole_counts_in_the_mean": 1, "shift_eV": "the zero", "Ge 2p binding energy from the valence edge of Ge, less that of gaseous GeH₄ from the vacuum, eV": {"HSE06": -7.54, "r²SCAN": -7.46, "PBEsol": -7.23}, "standard_deviation_of_their_initial_state_shifts_in_PBEsol_eV": 0.06, "slope_of_the_layer's_initial_state_shifts_along_z_in_PBEsol_eV_per_nm": 0.01, "part of the line that is screening by the other layers, in the continuum model, eV": 0.02}, {"line": "Ge 2p", "layer": "amorphous GeO₂", "inner_atoms": 12, "of_which_a_hole_counts_in_the_mean": 3, "shift_eV": {"HSE06": 2.24, "r²SCAN": 2.2, "PBEsol": 2.02}, "Ge 2p binding energy from the valence edge of Ge, less that of gaseous GeH₄ from the vacuum, eV": {"HSE06": -5.3, "r²SCAN": -5.26, "PBEsol": -5.21}, "standard_deviation_of_their_initial_state_shifts_in_PBEsol_eV": 0.08, "slope_of_the_layer's_initial_state_shifts_along_z_in_PBEsol_eV_per_nm": 0.16, "part of the line that is screening by the other layers, in the continuum model, eV": -0.23}, {"line": "O 1s", "layer": "amorphous GeO₂", "inner_atoms": 23, "of_which_a_hole_counts_in_the_mean": 3, "shift_eV": "the zero", "O 1s binding energy from the valence edge of Ge, eV": {"HSE06": 531.27, "r²SCAN": 531.46, "PBEsol": 531.68}, "standard_deviation_of_their_initial_state_shifts_in_PBEsol_eV": 0.1, "slope_of_the_layer's_initial_state_shifts_along_z_in_PBEsol_eV_per_nm": 0.16, "part of the line that is screening by the other layers, in the continuum model, eV": -0.22}], "the_same_atoms_in_the_clean_stack": [{"atom": "O104", "place": "4.0 Å into the amorphous GeO₂ from interface 2", "bonds_angstrom": {"H105": 0.971, "Ge128": 1.733}, "bond_angles_degrees": [110], "iao_charge": -0.82, "O 1s shift, eV": {"HSE06": -0.04, "r²SCAN": -0.02, "PBEsol": -0.12}, "parts_of_PBEsol's_shift_eV": {"initial_state": -0.51, "final_state": 0.39}}, {"atom": "Ge129", "place": "5.0 Å into the amorphous GeO₂ from interface 1", "bonds_angstrom": {"O143": 1.721, "O187": 1.726, "O183": 1.746, "O173": 1.766}, "iao_charge": 1.65, "Ge 2p shift, eV": {"HSE06": 2.29, "r²SCAN": 2.24, "PBEsol": 2.05}, "parts_of_PBEsol's_shift_eV": {"initial_state": 0.11, "final_state": 1.94}}, {"atom": "O173", "place": "3.7 Å into the amorphous GeO₂ from interface 2", "bonds_angstrom": {"Ge129": 1.766, "Ge121": 1.767}, "bond_angles_degrees": [117], "iao_charge": -0.84, "O 1s shift, eV": {"HSE06": 0.09, "r²SCAN": 0.07, "PBEsol": 0.06}, "parts_of_PBEsol's_shift_eV": {"initial_state": 0.2, "final_state": -0.14}}], "with_the_defect": [{"charge": "−1", "net_spin_moment_mu_B": 0, "Fermi levels at which our DFT code's HSE06 has it lowest of the charges that stayed at the defect, in eV over the valence edge of Ge where that layer comes nearest, in a gap of 0.67 eV": [0.0, 0.67], "place": "4.4 Å into the amorphous GeO₂ from interface 2", "new_bonds_angstrom": {"O104–Ge129": 1.88}, "atoms_with_a_hole": [{"atom": "O104", "which": "0.0 Å from the defect's centre", "place": "4.4 Å into the amorphous GeO₂ from interface 2", "bonds_angstrom": {"Ge128": 1.729, "Ge129": 1.879}, "bond_angles_degrees": [138], "iao_charge": -0.86, "O 1s shift, eV": {"HSE06": -1.54, "r²SCAN": -1.48, "PBEsol": -1.44}, "parts_of_PBEsol's_shift_eV": {"initial_state": -1.09, "final_state": -0.35}, "change_eV": {"HSE06": -1.5, "r²SCAN": -1.46, "PBEsol": -1.32}, "parts_of_PBEsol's_change_eV": {"initial_state": -0.58, "final_state": -0.74}, "size_check_eV": -0.03}, {"atom": "Ge129", "which": "1.9 Å from the defect's centre", "place": "5.0 Å into the amorphous GeO₂ from interface 2", "bonds_angstrom": {"O187": 1.783, "O143": 1.797, "O173": 1.808, "O183": 1.865, "O104": 1.879}, "iao_charge": 1.62, "Ge 2p shift, eV": {"HSE06": 1.08, "r²SCAN": 1.07, "PBEsol": 0.92}, "parts_of_PBEsol's_shift_eV": {"initial_state": -0.95, "final_state": 1.87}, "change_eV": {"HSE06": -1.21, "r²SCAN": -1.17, "PBEsol": -1.13}, "parts_of_PBEsol's_change_eV": {"initial_state": -1.07, "final_state": -0.06}, "size_check_eV": -0.03}, {"atom": "O173", "which": "2.5 Å from the defect's centre", "place": "3.2 Å into the amorphous GeO₂ from interface 2", "bonds_angstrom": {"Ge121": 1.721, "Ge129": 1.808}, "bond_angles_degrees": [117], "iao_charge": -0.85, "O 1s shift, eV": {"HSE06": -1.63, "r²SCAN": -1.6, "PBEsol": -1.54}, "parts_of_PBEsol's_shift_eV": {"initial_state": -1.3, "final_state": -0.24}, "change_eV": {"HSE06": -1.72, "r²SCAN": -1.66, "PBEsol": -1.6}, "parts_of_PBEsol's_change_eV": {"initial_state": -1.5, "final_state": -0.1}, "size_check_eV": 0.01}], "near_atoms_angstrom": {"O104": [0.0, 0.0, 0.0], "Ge128": [-0.75, 0.53, 1.46], "Ge129": [1.6, -0.84, -0.53], "O173": [1.85, -1.22, 1.22], "O143": [0.94, -0.83, -2.2], "Ge91": [-0.16, 0.33, -2.79], "O150": [-1.14, 2.24, 1.27], "O176": [-2.38, -0.15, 1.71], "O159": [0.11, 0.28, 2.98], "O187": [2.88, 0.38, -0.72], "O166": [-1.83, 0.02, -2.46], "O139": [0.37, 1.96, -2.37], "O190": [-2.25, -2.48, -0.89], "O192": [1.5, 3.1, 0.82], "O183": [2.4, -2.45, -1.03], "Ge108": [-2.92, -1.12, -1.75], "Ge111": [-0.18, 3.57, 0.72]}, "PBEsol's initial-state changes of the near atoms' lines, with no hole, eV": {"O104 1s": -0.58, "Ge128 2p": -0.37, "Ge129 2p": -1.07, "O173 1s": -1.5, "O143 1s": -1.16, "Ge91 2p": -0.77, "O150 1s": -0.49, "O176 1s": -0.4, "O159 1s": -0.41, "O187 1s": -1.11, "O166 1s": -0.53, "O139 1s": -0.54, "O190 1s": -0.26, "O192 1s": -0.31, "O183 1s": -1.36, "Ge108 2p": -0.43, "Ge111 2p": -0.34}}], "agreement_of_the_functionals_on_the_changes": {"margin": 0.1, "all methods": {"on_each_atom's_sign": {"agree": 3, "disagree": 0}, "on_each_pair's_order": {"agree": 3, "disagree": 0}}, "r²SCAN against HSE06": {"on_each_atom's_sign": {"agree": 3, "disagree": 0}, "on_each_pair's_order": {"agree": 3, "disagree": 0}, "mean_difference": 0.0467, "mean_absolute_difference_as_percent_of_the_mean_size": 3.2, "mean_absolute_difference_in_changes_between_atoms_as_percent_of_their_mean_size": 3.9}, "PBEsol against HSE06": {"on_each_atom's_sign": {"agree": 3, "disagree": 0}, "on_each_pair's_order": {"agree": 3, "disagree": 0}, "mean_difference": 0.127, "mean_absolute_difference_as_percent_of_the_mean_size": 8.6, "mean_absolute_difference_in_changes_between_atoms_as_percent_of_their_mean_size": 19.6}}, "median minutes for one hole on 32 CPUs, with each functional starting from the last one's orbitals": {"PBEsol": 7.2, "r²SCAN": 8.1, "HSE06": 57.0}, "run_times": ["single points of the ground state in VASP, in PBEsol, then r²SCAN, then HSE06, 2 runs (191 to 192 atoms): 5,737 to 7,122 s each on 32 vCPUs (AMD EPYC).", "single points with a core hole in VASP, in PBEsol, then r²SCAN, then HSE06, 12 runs (191 to 192 atoms): 2,887 to 6,076 s each on 32 vCPUs (AMD EPYC, Intel Xeon)."]}